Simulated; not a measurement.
{"formula": "LiNp4O12", "space_group": "P-1", "property": "refractive index and optical absorption", "method": {"name": "r²SCAN by independent particles, moved to HSE06's gap, without excitons, local fields, phonons or spin–orbit coupling", "program": "dft", "known_error": "In our test on PbTe, whose gap spin–orbit coupling nearly closes, this method falsely made it a solar cell of 28% efficiency."}, "notes": ["Spin–orbit coupling, which is left out, splits a partly filled f shell, and may change the gap and this spectrum markedly.", "The onsets share the error of HSE06's gap. We have no test on such magnets, and in our tests on four magnetic dioxides of actinides HSE06 missed the measured gap by 0.3 eV on average.", "Coordinates of k are in the reciprocal axes of the conventional cell.", "The remaining notes are on the crystal's structure and ground state.", "A partly filled 5f shell has several states in r²SCAN, and a calculation can end in one that is up to 0.1 eV per atom above the lowest, with another gap and another ranking of the magnetic orders. An order of the 5f electrons can distort a crystal far more here than it really does: in our tests it strained a cubic one by 3.5%.", "The ground state's moments on neptunium are the spins alone, without the orbital moments that spin–orbit coupling brings. The real moments on neptunium, and their order, may be quite different, or they may vanish.", "r²SCAN puts the filled 5f levels of neptunium too high and the empty ones too low, so the real gap may be much wider than r²SCAN's, as it was by 1.5 to 2 eV in our tests of three dioxides.", "With spin–orbit coupling a gap in r²SCAN is usually too narrow, so it needn't be nearer the real one than the gap without.", "r²SCAN can choose the wrong magnetic order, or give one to a crystal that really has none."], "caution": "Some of these results are doubtful; see the notes after them.", "structure": {"cell": {"a": 6.789, "b": 7.01, "c": 7.064, "alpha": 109.94, "beta": 109.44, "gamma": 107.98}, "sites": [["Li", "1a", 0, 0, 0], ["Np", "1b", 0, 0, 0.5], ["Np", "1c", 0, 0.5, 0], ["Np", "1d", 0.5, 0, 0], ["Np", "1h", 0.5, 0.5, 0.5], ["O", "2i", 0.0905, 0.8142, 0.3211], ["O", "2i", 0.1795, 0.3805, 0.1912], ["O", "2i", 0.2012, 0.9948, 0.8305], ["O", "2i", 0.2775, 0.6819, 0.0115], ["O", "2i", 0.3204, 0.3205, 0.584], ["O", "2i", 0.4807, 0.8018, 0.7124]], "relaxed_in": "r²SCAN", "starting_structure": "a calculated one from the Alexandria database"}, "values": {"refractive_index_at_long_wavelengths": 2.09, "electronic_permittivity": 4.37, "refractive_index_at_589_nm": 2.16, "refractive_index_at_589_nm_by_polarisation": {"at 35° from b": 2.08, "at 15° from c": 2.18, "at 28° from a": 2.22}, "birefringence_at_long_wavelengths": 0.114, "birefringence_at_589_nm": 0.132, "abbe_number": 20, "onset_of_direct_absorption_at_1_per_μm_eV": 3.03, "onset_above_band_gap_eV": 0.28, "onset_of_direct_absorption_at_10_per_μm_eV": 4.54, "direct_absorption_at_589_nm_per_μm": 0, "efficiency_of_an_ideal_solar_cell_0.5_μm_thick_by_direct_absorption_percent": 3.5}, "ground_state": {"method": "r²SCAN", "program": "dft", "energy_above_hull_meV_per_atom": 29, "magnetic_order": "ferrimagnetic"}, "notes_on_the_results": {"notes": ["Spin–orbit coupling takes much of r²SCAN's gap, so this spectrum, which lacks it, may be far from the real one.", "Every transition is moved up by 1.98 eV, which makes the least direct gap 2.94 eV, as in HSE06. The band gap in HSE06 is 2.75 eV, and without a phonon or the flip of a spin nothing is absorbed between the two.", "The transition across r²SCAN's least direct gap, at a point near k = (0.33, 0.35, −0.33), is forbidden or nearly so: its Kane energy 2|p|²/m is under 0.01 eV. No transition at that point up to 3.0 eV higher has a mean Kane energy of 1 eV.", "Some polarisation reaches 1 per μm at 2.99 eV, and each has done so by 3.17 eV. But they don't all reach it at once until 4.35 eV.", "Up to 10 eV, the mean ε₂, smoothed by 0.1 eV, has peaks of 0.64 at 3.6 eV and 4.6 at 8.1 eV.", "Sunlight (AM1.5G) offers 3.5 mA/cm² above the band gap of 2.75 eV, of which a film 500 nm thick on a mirror, with no reflection at its front, absorbs 1.6 by direct transitions. With only the radiative loss of a perfect absorber with that gap, a film's efficiency would be 3.5%. That is as uncertain as the absorption near the edge.", "The shift exceeds the gap that it corrects, so the strength of the absorption near the edge is uncertain. Where that absorption is strong, the index is uncertain too, even at long wavelengths. In a magnet one shift for all transitions is crude, and those within an ion's own shell, which colour many such crystals, are missing. With Np, spin–orbit coupling could lower the edge by anything from almost nothing to about 1.2 eV, and no value from this spectrum is corrected for that. If p, d or f levels of Np form a band edge, spin–orbit coupling mixes them, which can brighten a weak or forbidden transition, though not one that parity forbids, and can shrink the spread between polarisations. r²SCAN misplaces the f levels of Np, so the transitions from or to them are unreliable.", "The remaining notes are on the crystal's structure and ground state.", "The crystal's relaxation began in space group Immm with 17 atoms in the primitive cell, and didn't keep that symmetry.", "Against the structure on which the magnetic orders were first compared, the lowest one's relaxation strains the crystal by up to 2.4% and shifts atoms by up to 0.23 Å."]}, "run_times": {"this_property": ["HSE06 single point with band energies, 2 runs (17 atoms, 3×3×3 k-mesh, bands at 9 k-points, spin-polarised): 8.3 to 9.7 min each on 16 vCPUs (Intel Xeon).", "PBEsol+U single point, with its SCF unconverged (17 atoms, 12 k-points, spin-polarised): 84 s on 4 vCPUs (Intel Xeon).", "PBEsol+U single point, 2 runs (17 atoms, 12 k-points, spin-polarised): 38 to 70 s each on 4 vCPUs (Intel Xeon).", "PBEsol+U search for the lowest filling of the orbitals (17 atoms, 12 k-points, spin-polarised, light settings): 5.1 min on 4 vCPUs (Intel Xeon).", "r²SCAN single point with independent-particle optics, 2 runs (17 atoms, 180 k-points, spin-polarised): 3.1 min (1 k-point for the optics, 71 empty bands) and 14 min (103 empty bands, k·p interpolation between the k-points) on 16 vCPUs (Intel Xeon).", "Together these used 9.9 vCPU-hours."]}}